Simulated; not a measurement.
{"formula": "Co2TiIn", "space_group": "Fm-3m", "property": "magnetic ground state among collinear orders", "method": {"name": "r²SCAN", "program": "dft", "known_error": "On metals of V to Ni other than oxides and halides in our tests, it told rightly whether a magnet has a net moment or is an antiferromagnet in 82 of 96, made strong magnets' net moments 14% too large on average, and gave moments to 13 of 22 that have no magnetic order. Its competing phases and elements may have used one too. Put on one zero, their energies agreed within 0.13 meV per atom in nine of ten, but about one magnetic run in fifty ended in another state."}, "notes": ["The moments are spins alone, and a site's is that within a sphere whose radius is about 0.4 of its atom's shortest bond.", "Plain r²SCAN's moments in the antiferromagnetic metals that we tested were about right where the measured ones are large, but 1 to 2 μB too high where those are about 2 μB or less. Plain r²SCAN also gives moments, small or large, to many metals that have no magnetic order."], "caution": "Some of these results are doubtful; see the notes after them.", "structure": {"cell": {"a": 6.079}, "sites": [["Co", "8c", 0.25, 0.25, 0.25], ["Ti", "4a", 0, 0, 0], ["In", "4b", 0.5, 0.5, 0.5]], "relaxed_in": "r²SCAN", "starting_structure": "a calculated one from the Open Quantum Materials Database"}, "values": {"magnetic_order": "antiferromagnetic", "kind_of_order_is_decided_in_this_method": true, "net_moment_μB_per_formula_unit": 0.0, "site_moments_μB": {"Co": [1.38, -1.38]}, "list_of_orders": [{"order": "the ground state's order (spins opposed in 1/3 of the Co–Co pairs at 3.03 Å)", "energy_meV_per_magnetic_atom": -60}, {"order": "spins opposed in half of the Co–Co pairs at 3.03 Å", "energy_meV_per_magnetic_atom": -12.8}, {"order": "parallel spins (1.0 μB on Co and 0.5 μB on Ti)", "energy_meV_per_magnetic_atom": 0}]}, "ground_state": {"method": "r²SCAN", "program": "dft", "energy_above_hull_meV_per_atom": 0}, "notes_on_the_results": {"notes": ["By their coarse meshes of k-points, the list's energies can be several meV off.", "Spins are opposed in 1/3 of the Co–Co pairs at 3.04 Å and in 2/3 at 4.30 Å. The spins form alternating (100) layers, 3.0 Å apart.", "This is the lowest state found from nine collinear starts. The list's distances and energies, per Co, are from rougher runs with fewer k-points, on the structure relaxed from parallel spins. With the two compared states relaxed and with the full k-points, this state lies 70 meV per Co below parallel spins. The list leaves out further states, from +34 up.", "In its magnetic order, a distortion strains the crystal by up to 2.2%, which is averaged out in the structure that is given."]}}